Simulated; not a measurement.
{"material": "PdZn on diamond(111)", "family": "contacts to diamond", "design": {"semiconductor": "diamond", "face": "(111)", "contact": "PdZn", "termination": null}, "name": "PdZn on diamond(111)", "semiconductor": "diamond", "semiconductor_face": "(111)", "contact": "PdZn", "contact_structure": "relaxed from COD 1538775", "contact_space_group": "P4/mmm", "spin": "none, so any magnetic order is left out", "terminating_element": null, "segregated_element": null, "method": "Periodic cells of alternating semiconductor and contact, each with two interfaces and its own orientation of the contact, which takes the strain. The learned potential PET-MAD chose each cell's endings and arrangement. Our DFT code then relaxed all but the semiconductor's middle in r²SCAN (PAW, 480 eV). A barrier joins r²SCAN's Fermi level to the bulk's HSE06 band edges through the electrostatic potential in that middle, with spin–orbit coupling in the valence edge. It and the interface energy are means of the cell's two interfaces. The interface energy is against the bulk semiconductor and the strained contact, whose strain energy is the learned potential's, at the chemical potentials given, which are in the middle of any range that is left free, and against the pure element for any added atoms. That with no reservoir has each cell at the potentials that favour it least, of those that the two crystals allow. A relaxation has settled once its forces are under 0.12 eV/Å and the next step promises under 0.03 eV, or once they are under 0.35 eV/Å and two steps have gained under 0.03 eV.", "check_against_measurements": {"summary": "This method failed its comparison with measurements on such contacts. Against published hole barriers of 38 contacts on bare or terminated diamond, it was 0.62 eV off (root mean square), and 0.31 eV too high on average. The difference between two contacts or terminations was 0.66 eV off, which ties with the 0.67 eV of predicting none. Compounds and interface energies are unchecked. That comparison came before terminated faces were made to keep their order, and a rerun of most of those cases was no better. The calculated gap is 5.30 eV, against a measured 5.47 (as quoted by Baumann and Nemanich, Journal of Applied Physics 83, 2072, 1998). So these values are this method's, and aren't known to be a real contact's.", "properties": {}}, "notes": ["every interface is clean and at 0 K; the search lets the outer 3 to 4 Å of each crystal mix, which for a reactive metal can take up most or all of the contact, as that may be only 11 Å thick", "the search is short and can miss the lowest arrangement, and the barriers have no image lowering or band bending", "the k-mesh is shifted to leave out the zone's centre, so states at a band's very edge aren't sampled; a negative barrier means that the Fermi level lies in the band, and its size is rough", "VASP supplied the band edges' small steps from the k-mesh to the true extrema, and the spin–orbit shift"], "electron_barrier_eV": 4.1, "hole_barrier_eV": 1.2, "hse06_band_gap_eV": 5.3, "interface_energy_J_per_m2": 4.61, "interface_energy_with_no_reservoir_J_per_m2": 5.12, "values_are": "means over the cells", "cells_without_a_result": 0, "barrier_standard_error_eV": 0.1, "barrier_standard_error_is": "from these cells' scatter", "chemical_potentials_against_the_elements_eV": {"C": 0.0, "Pd": -0.6, "Zn": -0.6}, "cells": [{"contact_face": "(001)", "contact_strains_percent": [7.0, 2.9], "area_angstrom2": 27.4, "formula": "C90Pd12Zn15", "electron_barrier_eV": 3.91, "hole_barrier_eV": 1.39, "interface_energy_J_per_m2": 4.15, "k_mesh": [6, 4, 1], "largest_force_eV_per_angstrom": 0.201, "relaxation_settled": true, "thickest_mixed_layer_angstrom": 0.0, "contact_atoms": 27, "contact_atoms_over_3.6_angstrom_from_the_semiconductors": 19, "structure_from_the_learned_potential": {"lattice_angstrom": [[0.0, 4.361, 0.0], [-6.294, -2.18, 0.0], [1.262, 2.078, 33.291]], "species": ["Zn", "Zn", "Zn", "Pd", "Pd", "Pd", "Zn", "Zn", "Zn", "C", "C", "C", "C", "C", "C", "C", "C", "C", "C", "C", "C", "C", "C", "C", "C", "C", "C", "C", "C", "C", "C", "C", "C", "C", "C", "C", "C", "C", "C", "C", "C", "C", "C", "C", "C", "C", "C", "C", "C", "C", "C", "C", "C", "C", "C", "C", "C", "C", "C", "C", "C", "C", "C", "C", "C", "C", "C", "C", "C", "C", "C", "C", "C", "C", "C", "C", "C", "C", "C", "C", "C", "C", "C", "C", "C", "C", "C", "C", "C", "C", "C", "C", "C", "C", "C", "C", "C", "C", "C", "Zn", "Zn", "Zn", "Pd", "Pd", "Pd", "Zn", "Zn", "Zn", "Pd", "Pd", "Pd", "Zn", "Zn", "Zn", "Pd", "Pd", "Pd"], "cartesian_positions_angstrom": [[-2.519, 0.76, -13.579], [-4.63, -1.424, -13.565], [-0.41, 2.936, -13.565], [-0.45, 0.753, -12.068], [-4.59, 0.754, -12.071], [-2.52, 2.939, -12.042], [-0.415, 2.928, -10.489], [-4.626, -1.432, -10.489], [-2.52, 0.749, -10.329], [-5.027, -1.443, -8.506], [-0.008, 2.917, -8.51], [-1.277, 0.731, -8.472], [-3.757, 0.732, -8.465], [-2.516, 2.906, -8.356], [-6.296, -0.722, -8.053], [-5.032, 1.459, -8.051], [-1.258, 3.641, -8.022], [-3.771, -0.72, -8.018], [-2.513, 1.457, -7.992], [0.002, 1.448, -6.434], [-5.033, 1.454, -6.431], [-1.255, 3.632, -6.405], [-3.776, -0.721, -6.401], [-2.514, 1.458, -6.389], [-6.291, -2.181, -5.924], [-5.04, 0.003, -5.925], [-3.777, 2.181, -5.915], [-1.249, 2.178, -5.911], [-2.512, -0.002, -5.906], [0.006, -0.009, -4.369], [-5.033, -0.001, -4.371], [-3.776, 2.178, -4.368], [-2.518, -0.006, -4.358], [-1.252, 2.182, -4.365], [-5.033, -1.455, -3.857], [-2.516, 2.9, -3.85], [-3.777, 0.727, -3.852], [0.006, 2.901, -3.85], [-1.254, 0.727, -3.858], [-5.036, -1.454, -2.313], [-2.518, 2.907, -2.313], [-3.777, 0.727, -2.313], [0.0, 2.907, -2.313], [-1.259, 0.727, -2.313], [-3.777, -0.727, -1.799], [-1.259, 3.634, -1.799], [-2.518, 1.454, -1.799], [-5.036, 1.454, -1.799], [0.0, 1.454, -1.799], [-3.777, -0.727, -0.257], [-1.259, 3.634, -0.257], [-2.518, 1.454, -0.257], [-5.036, 1.454, -0.257], [0.0, 1.454, -0.257], [-2.518, 0.0, 0.257], [0.0, 4.361, 0.257], [-1.259, 2.18, 0.257], [-3.777, 2.18, 0.257], [-5.036, 0.0, 0.257], [-2.518, 0.0, 1.799], [0.0, 4.361, 1.799], [-1.259, 2.18, 1.799], [-3.777, 2.18, 1.799], [-5.036, 0.0, 1.799], [-1.259, 0.727, 2.313], [-5.036, -1.454, 2.313], [0.0, 2.907, 2.313], [-2.518, 2.907, 2.313], [-3.777, 0.727, 2.313], [-1.26, 0.73, 3.849], [-5.034, -1.451, 3.854], [-0.001, 2.912, 3.856], [-2.521, 2.912, 3.857], [-3.78, 0.729, 3.851], [-1.26, 3.64, 4.36], [-6.293, -0.726, 4.36], [-2.522, 1.455, 4.363], [-5.034, 1.457, 4.37], [-3.78, -0.722, 4.371], [-1.263, 3.643, 5.904], [-2.524, 1.457, 5.912], [-6.297, -0.722, 5.905], [-5.038, 1.457, 5.926], [-3.787, -0.728, 5.928], [-1.262, 2.183, 6.382], [-2.524, 0.002, 6.407], [-0.004, 0.007, 6.402], [-3.778, 2.182, 6.431], [-5.047, 0.004, 6.429], [-1.26, 2.179, 7.981], [-2.521, -0.006, 8.018], [-0.008, 4.359, 8.015], [-3.772, 2.178, 8.046], [-5.041, -0.001, 8.046], [-1.265, 0.732, 8.352], [-2.499, 2.905, 8.462], [-0.022, 2.908, 8.458], [-5.045, -1.462, 8.495], [-3.77, 0.722, 8.503], [-1.259, 2.844, 10.323], [-5.449, -1.515, 10.478], [-3.364, 0.663, 10.482], [-1.258, 0.653, 12.04], [-5.484, 0.66, 12.062], [-3.329, 2.839, 12.064], [-5.442, -1.523, 13.559], [-3.369, 0.657, 13.559], [-1.258, 2.835, 13.573], [-3.356, 2.834, 15.128], [-1.258, 0.654, 15.109], [-5.454, 0.654, 15.128], [-3.35, 0.654, 16.643], [-1.258, 2.835, 16.643], [-5.46, -1.526, 16.643], [-3.356, 2.834, 18.157], [-1.258, 0.655, 18.178], [-5.453, 0.653, 18.157]]}, "structure_relaxed_in_r2scan": {"lattice_angstrom": [[0.0, 4.361, 0.0], [-6.294, -2.18, 0.0], [1.272, 2.101, 33.098]], "species": ["Zn", "Zn", "Zn", "Pd", "Pd", "Pd", "Zn", "Zn", "Zn", "C", "C", "C", "C", "C", "C", "C", "C", "C", "C", "C", "C", "C", "C", "C", "C", "C", "C", "C", "C", "C", "C", "C", "C", "C", "C", "C", "C", "C", "C", "C", "C", "C", "C", "C", "C", "C", "C", "C", "C", "C", "C", "C", "C", "C", "C", "C", "C", "C", "C", "C", "C", "C", "C", "C", "C", "C", "C", "C", "C", "C", "C", "C", "C", "C", "C", "C", "C", "C", "C", "C", "C", "C", "C", "C", "C", "C", "C", "C", "C", "C", "C", "C", "C", "C", "C", "C", "C", "C", "C", "Zn", "Zn", "Zn", "Pd", "Pd", "Pd", "Zn", "Zn", "Zn", "Pd", "Pd", "Pd", "Zn", "Zn", "Zn", "Pd", "Pd", "Pd"], "cartesian_positions_angstrom": [[-2.52, 0.745, -13.497], [-4.626, -1.436, -13.471], [-0.411, 2.935, -13.47], [-0.462, 0.754, -11.968], [-4.576, 0.739, -11.969], [-2.518, 2.923, -11.928], [-0.396, 2.932, -10.455], [-4.643, -1.435, -10.457], [-2.52, 0.762, -10.284], [-5.027, -1.457, -8.482], [-0.009, 2.903, -8.482], [-1.278, 0.716, -8.45], [-3.761, 0.718, -8.457], [-2.519, 2.898, -8.356], [-6.297, -0.737, -8.043], [-5.032, 1.444, -8.042], [-1.266, 3.628, -8.013], [-3.769, -0.73, -8.015], [-2.52, 1.457, -7.988], [0.002, 1.449, -6.436], [-5.031, 1.45, -6.435], [-1.258, 3.635, -6.407], [-3.772, -0.725, -6.407], [-2.516, 1.46, -6.399], [-6.29, -2.18, -5.925], [-5.035, -0.0, -5.927], [-3.775, 2.18, -5.915], [-1.254, 2.179, -5.918], [-2.515, 0.003, -5.911], [0.002, 0.0, -4.369], [-5.036, 0.0, -4.37], [-3.778, 2.184, -4.364], [-2.516, 0.005, -4.363], [-1.255, 2.18, -4.368], [-5.036, -1.453, -3.856], [-2.515, 2.91, -3.856], [-3.776, 0.729, -3.856], [0.001, 2.908, -3.856], [-1.256, 0.727, -3.855], [-5.036, -1.454, -2.313], [-2.518, 2.907, -2.313], [-3.777, 0.727, -2.313], [0.0, 2.907, -2.313], [-1.259, 0.727, -2.313], [-3.777, -0.727, -1.799], [-1.259, 3.634, -1.799], [-2.518, 1.454, -1.799], [-5.036, 1.454, -1.799], [0.0, 1.454, -1.799], [-3.777, -0.727, -0.257], [-1.259, 3.634, -0.257], [-2.518, 1.454, -0.257], [-5.036, 1.454, -0.257], [0.0, 1.454, -0.257], [-2.518, 0.0, 0.257], [0.0, 4.361, 0.257], [-1.259, 2.18, 0.257], [-3.777, 2.18, 0.257], [-5.036, 0.0, 0.257], [-2.518, 0.0, 1.799], [0.0, 4.361, 1.799], [-1.259, 2.18, 1.799], [-3.777, 2.18, 1.799], [-5.036, 0.0, 1.799], [-1.259, 0.727, 2.313], [-5.036, -1.454, 2.313], [0.0, 2.907, 2.313], [-2.518, 2.907, 2.313], [-3.777, 0.727, 2.313], [-1.261, 0.73, 3.857], [-5.035, -1.453, 3.857], [0.003, 2.909, 3.856], [-2.522, 2.909, 3.856], [-3.779, 0.728, 3.857], [-1.259, 3.633, 4.362], [-6.291, -0.725, 4.367], [-2.523, 1.456, 4.368], [-5.034, 1.456, 4.372], [-3.78, -0.725, 4.371], [-1.256, 3.634, 5.911], [-2.519, 1.455, 5.92], [-6.29, -0.728, 5.918], [-5.03, 1.454, 5.929], [-3.775, -0.723, 5.928], [-1.255, 2.176, 6.398], [-2.511, -0.0, 6.41], [0.001, -0.002, 6.41], [-3.774, 2.188, 6.442], [-5.035, 0.004, 6.439], [-1.255, 2.173, 7.99], [-2.504, -0.001, 8.017], [-0.005, 4.359, 8.018], [-3.766, 2.186, 8.052], [-5.035, 0.006, 8.047], [-1.254, 0.733, 8.36], [-2.494, 2.913, 8.462], [-0.013, 2.911, 8.459], [-5.04, -1.456, 8.485], [-3.761, 0.725, 8.487], [-1.248, 2.85, 10.294], [-5.419, -1.499, 10.464], [-3.372, 0.676, 10.463], [-1.249, 0.686, 11.944], [-5.485, 0.687, 11.985], [-3.306, 2.853, 11.984], [-5.435, -1.501, 13.491], [-3.356, 0.669, 13.49], [-1.247, 2.859, 13.517], [-3.349, 2.852, 15.042], [-1.248, 0.675, 15.029], [-5.441, 0.669, 15.044], [-3.338, 0.668, 16.563], [-1.248, 2.851, 16.563], [-5.452, -1.508, 16.563], [-3.349, 2.852, 18.081], [-1.247, 0.667, 18.095], [-5.441, 0.67, 18.083]]}}, {"contact_face": "(100)", "contact_strains_percent": [0.0, -0.6], "area_angstrom2": 38.4, "formula": "C126Pd20Zn16", "electron_barrier_eV": 4.19, "hole_barrier_eV": 1.11, "interface_energy_J_per_m2": 4.82, "k_mesh": [6, 6, 1], "largest_force_eV_per_angstrom": 0.322, "relaxation_settled": true, "thickest_mixed_layer_angstrom": 0.0, "contact_atoms": 36, "contact_atoms_over_3.6_angstrom_from_the_semiconductors": 20, "structure_from_the_learned_potential": {"lattice_angstrom": [[-1.259, 6.541, 0.0], [-5.035, -4.361, 0.0], [2.136, 1.024, 32.475]], "species": ["Pd", "Pd", "Pd", "Pd", "Zn", "Zn", "Zn", "Zn", "Pd", "Pd", "Pd", "Pd", "C", "C", "C", "C", "C", "C", "C", "C", "C", "C", "C", "C", "C", "C", "C", "C", "C", "C", "C", "C", "C", "C", "C", "C", "C", "C", "C", "C", "C", "C", "C", "C", "C", "C", "C", "C", "C", "C", "C", "C", "C", "C", "C", "C", "C", "C", "C", "C", "C", "C", "C", "C", "C", "C", "C", "C", "C", "C", "C", "C", "C", "C", "C", "C", "C", "C", "C", "C", "C", "C", "C", "C", "C", "C", "C", "C", "C", "C", "C", "C", "C", "C", "C", "C", "C", "C", "C", "C", "C", "C", "C", "C", "C", "C", "C", "C", "C", "C", "C", "C", "C", "C", "C", "C", "C", "C", "C", "C", "C", "C", "C", "C", "C", "C", "C", "C", "C", "C", "C", "C", "C", "C", "C", "C", "C", "C", "Pd", "Pd", "Pd", "Pd", "Zn", "Zn", "Zn", "Zn", "Pd", "Pd", "Pd", "Pd", "Zn", "Zn", "Zn", "Zn", "Pd", "Pd", "Pd", "Pd", "Zn", "Zn", "Zn", "Zn"], "cartesian_positions_angstrom": [[-2.023, 2.924, -13.374], [-4.823, 2.386, -13.37], [-4.232, -0.855, -13.346], [-1.368, -0.314, -13.302], [-5.924, 0.493, -11.921], [-2.571, -2.164, -11.911], [-0.37, 1.58, -11.772], [-3.056, 0.966, -11.76], [-2.17, 3.039, -10.595], [-4.878, 2.48, -10.581], [-4.321, -0.824, -10.417], [-1.243, -0.604, -10.231], [-2.502, 2.915, -8.508], [-5.024, 2.906, -8.506], [-5.021, -1.425, -8.466], [-3.808, 0.702, -8.465], [-1.262, 0.697, -8.441], [-2.499, -1.421, -8.41], [-1.305, 5.121, -8.408], [-2.532, 1.447, -8.096], [-5.031, -2.903, -8.082], [-3.766, 3.637, -8.056], [-5.046, 1.461, -8.04], [-1.263, 3.645, -8.029], [-3.78, -0.72, -7.975], [-1.267, -0.712, -7.891], [-3.773, 3.629, -6.434], [-5.025, -2.899, -6.441], [-1.262, 3.643, -6.421], [-2.522, 1.462, -6.437], [-5.047, 1.455, -6.422], [-3.77, -0.722, -6.398], [-1.261, -0.718, -6.365], [-1.254, 2.182, -5.94], [-3.782, 2.176, -5.934], [-5.038, 0.001, -5.914], [-3.768, -2.18, -5.922], [-5.035, -4.346, -5.904], [-2.526, 4.362, -5.91], [-2.522, 0.018, -5.902], [-1.259, 2.179, -4.378], [-3.775, 2.182, -4.376], [-5.037, -0.003, -4.367], [-3.771, -2.18, -4.37], [-2.518, 4.359, -4.369], [-2.52, 0.009, -4.364], [-6.29, 2.184, -4.358], [-5.034, -1.459, -3.862], [-1.257, 5.085, -3.852], [-3.78, 0.729, -3.856], [-5.032, 2.91, -3.855], [-1.26, 0.731, -3.854], [-2.516, 2.907, -3.859], [-2.516, -1.449, -3.856], [-5.036, -1.454, -2.313], [-1.259, 5.088, -2.313], [-3.777, 0.727, -2.313], [-5.036, 2.907, -2.313], [-1.259, 0.727, -2.313], [-2.518, 2.907, -2.313], [-2.518, -1.454, -2.313], [-3.777, -0.727, -1.799], [-5.036, 1.454, -1.799], [-2.518, 1.454, -1.799], [-3.777, 3.634, -1.799], [-5.036, -2.907, -1.799], [-1.259, 3.634, -1.799], [-1.259, -0.727, -1.799], [-3.777, -0.727, -0.257], [-5.036, 1.454, -0.257], [-2.518, 1.454, -0.257], [-3.777, 3.634, -0.257], [-5.036, -2.907, -0.257], [-1.259, 3.634, -0.257], [-1.259, -0.727, -0.257], [-2.518, 0.0, 0.257], [-3.777, 2.18, 0.257], [-1.259, 2.18, 0.257], [-2.518, 4.361, 0.257], [-3.777, -2.18, 0.257], [-5.036, 0.0, 0.257], [-1.259, 6.541, 0.257], [-2.518, 0.0, 1.799], [-3.777, 2.18, 1.799], [-1.259, 2.18, 1.799], [-2.518, 4.361, 1.799], [-3.777, -2.18, 1.799], [-5.036, 0.0, 1.799], [-1.259, 6.541, 1.799], [-1.259, 0.727, 2.313], [-2.518, 2.907, 2.313], [-5.036, -1.454, 2.313], [-1.259, 5.088, 2.313], [-2.518, -1.454, 2.313], [-3.777, 0.727, 2.313], [-5.036, 2.907, 2.313], [-1.258, 0.729, 3.862], [-2.522, 2.904, 3.854], [-5.037, -1.456, 3.854], [-1.262, 5.088, 3.852], [-2.517, -1.457, 3.853], [-3.775, 0.729, 3.856], [-5.036, 2.91, 3.857], [-1.266, 3.631, 4.356], [-3.776, -0.732, 4.359], [-5.032, -2.905, 4.372], [-2.515, 1.457, 4.366], [-5.037, 1.458, 4.358], [-3.778, 3.633, 4.372], [-1.258, -0.728, 4.367], [-3.766, -0.728, 5.897], [-1.261, 3.628, 5.905], [-5.034, 1.458, 5.899], [-1.259, -0.725, 5.913], [-2.52, 1.461, 5.914], [-5.032, -2.903, 5.932], [-3.774, 3.639, 5.931], [-5.029, -0.003, 6.351], [-2.518, 0.007, 6.392], [-2.511, 4.366, 6.418], [-3.768, -2.17, 6.429], [-6.293, 2.175, 6.419], [-3.78, 2.181, 6.43], [-1.261, 2.177, 6.427], [-5.029, -0.006, 7.879], [-2.505, 4.364, 8.031], [-2.521, 0.002, 7.971], [0.004, -0.001, 8.028], [-3.792, 2.184, 8.053], [-3.772, -2.163, 8.084], [-1.268, 2.184, 8.064], [-1.212, 5.06, 8.405], [-3.801, 0.703, 8.407], [-5.042, -1.413, 8.433], [-2.492, -1.423, 8.452], [-2.531, 2.918, 8.498], [-1.279, 0.71, 8.463], [-5.053, 2.915, 8.504], [-5.052, -0.12, 10.23], [-1.976, 0.089, 10.414], [-2.684, 3.346, 10.571], [-5.39, 2.776, 10.589], [-0.895, 2.06, 11.756], [-3.243, -1.692, 11.756], [-3.722, 1.442, 11.899], [-1.629, 5.322, 11.918], [-4.925, -0.409, 13.294], [-2.728, 3.429, 13.361], [-2.061, 0.136, 13.337], [-4.272, -3.645, 13.366], [-3.817, 1.502, 14.78], [-3.179, -1.747, 14.776], [-1.592, 5.332, 14.792], [-0.989, 2.056, 14.763], [-4.914, -0.412, 16.209], [-4.278, -3.649, 16.255], [-2.708, 3.42, 16.233], [-2.079, 0.151, 16.232], [-3.824, 1.509, 17.674], [-3.167, -1.755, 17.704], [-1.601, 5.339, 17.686], [-0.976, 2.047, 17.69]]}, "structure_relaxed_in_r2scan": {"lattice_angstrom": [[-1.259, 6.541, 0.0], [-5.035, -4.361, 0.0], [2.062, 1.121, 32.524]], "species": ["Pd", "Pd", "Pd", "Pd", "Zn", "Zn", "Zn", "Zn", "Pd", "Pd", "Pd", "Pd", "C", "C", "C", "C", "C", "C", "C", "C", "C", "C", "C", "C", "C", "C", "C", "C", "C", "C", "C", "C", "C", "C", "C", "C", "C", "C", "C", "C", "C", "C", "C", "C", "C", "C", "C", "C", "C", "C", "C", "C", "C", "C", "C", "C", "C", "C", "C", "C", "C", "C", "C", "C", "C", "C", "C", "C", "C", "C", "C", "C", "C", "C", "C", "C", "C", "C", "C", "C", "C", "C", "C", "C", "C", "C", "C", "C", "C", "C", "C", "C", "C", "C", "C", "C", "C", "C", "C", "C", "C", "C", "C", "C", "C", "C", "C", "C", "C", "C", "C", "C", "C", "C", "C", "C", "C", "C", "C", "C", "C", "C", "C", "C", "C", "C", "C", "C", "C", "C", "C", "C", "C", "C", "C", "C", "C", "C", "Pd", "Pd", "Pd", "Pd", "Zn", "Zn", "Zn", "Zn", "Pd", "Pd", "Pd", "Pd", "Zn", "Zn", "Zn", "Zn", "Pd", "Pd", "Pd", "Pd", "Zn", "Zn", "Zn", "Zn"], "cartesian_positions_angstrom": [[-1.949, 2.874, -13.357], [-4.773, 2.29, -13.36], [-4.173, -0.916, -13.356], [-1.33, -0.399, -13.314], [-5.877, 0.425, -11.89], [-2.54, -2.246, -11.858], [-0.261, 1.485, -11.743], [-2.989, 0.915, -11.804], [-2.082, 2.952, -10.563], [-4.786, 2.337, -10.528], [-4.24, -0.871, -10.397], [-1.206, -0.638, -10.209], [-2.51, 2.908, -8.51], [-5.031, 2.899, -8.496], [-5.03, -1.43, -8.474], [-3.813, 0.722, -8.452], [-1.271, 0.696, -8.434], [-2.508, -1.425, -8.418], [-1.31, 5.117, -8.403], [-2.537, 1.444, -8.077], [-5.042, -2.905, -8.076], [-3.772, 3.637, -8.05], [-5.054, 1.452, -8.018], [-1.266, 3.643, -8.024], [-3.779, -0.711, -7.972], [-1.271, -0.719, -7.875], [-3.773, 3.642, -6.44], [-5.031, -2.903, -6.441], [-1.258, 3.641, -6.426], [-2.519, 1.453, -6.438], [-5.039, 1.449, -6.419], [-3.768, -0.722, -6.406], [-1.26, -0.721, -6.369], [-1.255, 2.181, -5.937], [-3.776, 2.182, -5.939], [-5.034, -0.002, -5.915], [-3.772, -2.175, -5.928], [-5.033, -4.357, -5.905], [-2.517, 4.364, -5.907], [-2.516, 0.007, -5.896], [-1.258, 2.182, -4.373], [-3.777, 2.189, -4.377], [-5.034, 0.0, -4.369], [-3.776, -2.178, -4.374], [-2.518, 4.358, -4.366], [-2.514, 0.01, -4.359], [-6.282, 2.19, -4.362], [-5.034, -1.453, -3.858], [-1.254, 5.09, -3.856], [-3.775, 0.734, -3.858], [-5.03, 2.916, -3.853], [-1.251, 0.732, -3.853], [-2.517, 2.908, -3.858], [-2.519, -1.451, -3.855], [-5.036, -1.454, -2.313], [-1.259, 5.088, -2.313], [-3.777, 0.727, -2.313], [-5.036, 2.907, -2.313], [-1.259, 0.727, -2.313], [-2.518, 2.907, -2.313], [-2.518, -1.454, -2.313], [-3.777, -0.727, -1.799], [-5.036, 1.454, -1.799], [-2.518, 1.454, -1.799], [-3.777, 3.634, -1.799], [-5.036, -2.907, -1.799], [-1.259, 3.634, -1.799], [-1.259, -0.727, -1.799], [-3.777, -0.727, -0.257], [-5.036, 1.454, -0.257], [-2.518, 1.454, -0.257], [-3.777, 3.634, -0.257], [-5.036, -2.907, -0.257], [-1.259, 3.634, -0.257], [-1.259, -0.727, -0.257], [-2.518, 0.0, 0.257], [-3.777, 2.18, 0.257], [-1.259, 2.18, 0.257], [-2.518, 4.361, 0.257], [-3.777, -2.18, 0.257], [-5.036, 0.0, 0.257], [-1.259, 6.541, 0.257], [-2.518, 0.0, 1.799], [-3.777, 2.18, 1.799], [-1.259, 2.18, 1.799], [-2.518, 4.361, 1.799], [-3.777, -2.18, 1.799], [-5.036, 0.0, 1.799], [-1.259, 6.541, 1.799], [-1.259, 0.727, 2.313], [-2.518, 2.907, 2.313], [-5.036, -1.454, 2.313], [-1.259, 5.088, 2.313], [-2.518, -1.454, 2.313], [-3.777, 0.727, 2.313], [-5.036, 2.907, 2.313], [-1.262, 0.732, 3.859], [-2.526, 2.905, 3.851], [-5.038, -1.451, 3.853], [-1.268, 5.09, 3.855], [-2.52, -1.454, 3.856], [-3.777, 0.732, 3.856], [-5.038, 2.91, 3.856], [-1.27, 3.627, 4.36], [-3.776, -0.728, 4.361], [-5.036, -2.903, 4.371], [-2.518, 1.46, 4.376], [-5.039, 1.46, 4.364], [-3.78, 3.632, 4.372], [-1.263, -0.721, 4.37], [-3.774, -0.732, 5.898], [-1.263, 3.624, 5.904], [-5.039, 1.452, 5.904], [-1.262, -0.725, 5.915], [-2.519, 1.451, 5.929], [-5.031, -2.909, 5.937], [-3.77, 3.631, 5.934], [-5.036, -0.008, 6.365], [-2.525, -0.002, 6.407], [-2.51, 4.365, 6.423], [-3.767, -2.179, 6.438], [-6.298, 2.173, 6.43], [-3.78, 2.172, 6.44], [-1.257, 2.172, 6.446], [-5.019, -0.019, 7.874], [-2.491, 4.352, 8.025], [-2.512, -0.019, 7.973], [0.014, -0.023, 8.027], [-3.778, 2.162, 8.05], [-3.757, -2.179, 8.079], [-1.248, 2.168, 8.081], [-1.2, 5.046, 8.412], [-3.786, 0.686, 8.426], [-5.021, -1.432, 8.444], [-2.478, -1.455, 8.446], [-2.52, 2.902, 8.499], [-1.256, 0.692, 8.478], [-5.037, 2.896, 8.512], [-5.074, -0.102, 10.212], [-2.035, 0.127, 10.402], [-2.75, 3.45, 10.534], [-5.454, 2.84, 10.566], [-0.975, 2.126, 11.746], [-3.286, -1.665, 11.802], [-3.736, 1.493, 11.862], [-1.659, 5.364, 11.893], [-4.942, -0.356, 13.316], [-2.756, 3.494, 13.363], [-2.099, 0.16, 13.358], [-4.32, -3.632, 13.358], [-3.835, 1.545, 14.778], [-3.223, -1.724, 14.804], [-1.623, 5.355, 14.813], [-1.008, 2.098, 14.769], [-4.936, -0.366, 16.253], [-4.303, -3.637, 16.273], [-2.731, 3.45, 16.263], [-2.102, 0.179, 16.263], [-3.842, 1.547, 17.713], [-3.196, -1.738, 17.756], [-1.629, 5.356, 17.749], [-0.983, 2.084, 17.72]]}}, {"contact_face": "(100)", "contact_strains_percent": [5.0, -5.3], "area_angstrom2": 38.4, "formula": "C126Pd20Zn16", "electron_barrier_eV": 4.2, "hole_barrier_eV": 1.1, "interface_energy_J_per_m2": 4.87, "k_mesh": [6, 4, 1], "largest_force_eV_per_angstrom": 0.338, "relaxation_settled": true, "thickest_mixed_layer_angstrom": 0.0, "contact_atoms": 36, "contact_atoms_over_3.6_angstrom_from_the_semiconductors": 20, "structure_from_the_learned_potential": {"lattice_angstrom": [[0.0, 4.361, 0.0], [-8.812, -2.18, 0.0], [-3.999, -1.681, 32.273]], "species": ["Pd", "Pd", "Pd", "Pd", "Zn", "Zn", "Zn", "Zn", "Pd", "Pd", "Pd", "Pd", "C", "C", "C", "C", "C", "C", "C", "C", "C", "C", "C", "C", "C", "C", "C", "C", "C", "C", "C", "C", "C", "C", "C", "C", "C", "C", "C", "C", "C", "C", "C", "C", "C", "C", "C", "C", "C", "C", "C", "C", "C", "C", "C", "C", "C", "C", "C", "C", "C", "C", "C", "C", "C", "C", "C", "C", "C", "C", "C", "C", "C", "C", "C", "C", "C", "C", "C", "C", "C", "C", "C", "C", "C", "C", "C", "C", "C", "C", "C", "C", "C", "C", "C", "C", "C", "C", "C", "C", "C", "C", "C", "C", "C", "C", "C", "C", "C", "C", "C", "C", "C", "C", "C", "C", "C", "C", "C", "C", "C", "C", "C", "C", "C", "C", "C", "C", "C", "C", "C", "C", "C", "C", "C", "C", "C", "C", "Pd", "Pd", "Pd", "Pd", "Zn", "Zn", "Zn", "Zn", "Pd", "Pd", "Pd", "Pd", "Zn", "Zn", "Zn", "Zn", "Pd", "Pd", "Pd", "Pd", "Zn", "Zn", "Zn", "Zn"], "cartesian_positions_angstrom": [[-7.77, -1.632, -13.306], [-3.315, 1.553, -13.32], [-5.537, -0.081, -13.255], [-1.185, 3.339, -13.231], [-3.379, -0.69, -11.823], [-7.791, 0.562, -11.81], [-5.535, 2.064, -11.802], [-1.133, 1.212, -11.767], [-7.725, -1.618, -10.556], [-3.363, 1.407, -10.496], [-5.598, -0.136, -10.408], [-1.236, 3.506, -10.25], [-3.761, 0.768, -8.479], [-7.563, -1.451, -8.478], [-6.278, 0.706, -8.478], [-5.054, 2.958, -8.471], [-2.488, 2.912, -8.438], [-0.044, 2.915, -8.425], [-1.264, 0.676, -8.406], [-7.558, 1.45, -8.067], [-3.774, -0.704, -8.064], [-5.033, 1.477, -8.056], [-0.014, 1.44, -8.047], [-2.51, 1.45, -8.007], [-6.305, -0.72, -7.98], [-1.264, 3.624, -7.892], [-5.039, 1.47, -6.433], [-7.555, 1.454, -6.426], [-3.775, -0.713, -6.417], [-6.307, -0.72, -6.409], [-0.012, 1.46, -6.416], [-2.513, 1.458, -6.403], [-1.264, 3.636, -6.364], [-3.779, 2.188, -5.925], [-5.04, 0.012, -5.926], [-7.567, 0.006, -5.919], [-6.298, 2.185, -5.922], [-8.813, 2.186, -5.913], [-2.522, 0.008, -5.896], [-1.26, 2.183, -5.893], [-5.039, 0.004, -4.367], [-3.782, 2.183, -4.368], [-7.558, -0.002, -4.366], [-6.295, 2.178, -4.371], [-8.806, -2.182, -4.365], [-2.524, 0.003, -4.354], [-1.262, 2.174, -4.355], [-5.039, 2.909, -3.857], [-2.522, 2.907, -3.849], [-3.781, 0.73, -3.851], [-8.814, 0.725, -3.848], [-1.256, 0.725, -3.844], [-6.301, 0.728, -3.855], [-7.553, -1.456, -3.851], [-5.036, 2.907, -2.313], [-2.518, 2.907, -2.313], [-3.777, 0.727, -2.313], [-8.812, 0.727, -2.313], [-1.259, 0.727, -2.313], [-6.294, 0.727, -2.313], [-7.553, -1.454, -2.313], [-3.777, -0.727, -1.799], [-1.259, 3.634, -1.799], [-2.518, 1.454, -1.799], [-7.553, 1.454, -1.799], [0.0, 1.454, -1.799], [-5.036, 1.454, -1.799], [-6.294, -0.727, -1.799], [-3.777, -0.727, -0.257], [-1.259, 3.634, -0.257], [-2.518, 1.454, -0.257], [-7.553, 1.454, -0.257], [0.0, 1.454, -0.257], [-5.036, 1.454, -0.257], [-6.294, -0.727, -0.257], [-2.518, 0.0, 0.257], [0.0, 4.361, 0.257], [-1.259, 2.18, 0.257], [-6.294, 2.18, 0.257], [-7.553, 0.0, 0.257], [-3.777, 2.18, 0.257], [-5.036, 0.0, 0.257], [-2.518, 0.0, 1.799], [0.0, 4.361, 1.799], [-1.259, 2.18, 1.799], [-6.294, 2.18, 1.799], [-7.553, 0.0, 1.799], [-3.777, 2.18, 1.799], [-5.036, 0.0, 1.799], [-1.259, 0.727, 2.313], [-7.553, -1.454, 2.313], [-8.812, 0.727, 2.313], [-5.036, 2.907, 2.313], [-6.294, 0.727, 2.313], [-2.518, 2.907, 2.313], [-3.777, 0.727, 2.313], [-1.258, 0.729, 3.854], [-7.551, -1.452, 3.844], [-8.816, 0.729, 3.852], [-5.032, 2.903, 3.852], [-6.294, 0.726, 3.847], [-2.517, 2.907, 3.857], [-3.778, 0.725, 3.855], [-7.554, 1.458, 4.352], [-6.288, -0.728, 4.354], [-3.775, -0.726, 4.366], [-5.038, 1.448, 4.365], [-0.001, 1.454, 4.359], [-2.516, 1.453, 4.367], [-1.262, 3.635, 4.369], [-7.55, 1.458, 5.895], [-6.289, -0.73, 5.897], [-0.001, 1.455, 5.907], [-5.037, 1.453, 5.915], [-3.776, -0.724, 5.918], [-2.52, 1.453, 5.92], [-1.262, 3.636, 5.929], [-7.547, 0.002, 6.367], [-6.298, 2.182, 6.406], [-3.774, 2.182, 6.408], [-5.038, -0.007, 6.414], [-8.809, 2.179, 6.413], [-1.258, 2.18, 6.426], [-2.522, 0.007, 6.435], [-7.556, 0.004, 7.906], [-3.781, 2.18, 7.97], [-6.302, 2.187, 8.009], [-8.805, -2.177, 8.035], [-5.046, -0.01, 8.04], [-2.525, 0.002, 8.056], [-1.253, 2.174, 8.058], [-7.55, -1.412, 8.411], [-8.776, 0.712, 8.429], [-6.32, 0.722, 8.431], [-5.035, 2.87, 8.44], [-3.811, 0.748, 8.453], [-2.53, 2.906, 8.485], [-1.25, 0.713, 8.502], [-7.508, -0.02, 10.258], [-4.954, 1.568, 10.321], [-2.84, 3.137, 10.558], [-0.861, 0.523, 10.571], [-7.309, 2.131, 11.658], [-5.182, -0.605, 11.691], [-0.7, 2.676, 11.886], [-2.964, 0.993, 11.906], [-7.327, -0.09, 13.187], [-5.166, 1.599, 13.217], [-2.948, 3.207, 13.334], [-0.72, 0.462, 13.344], [-2.942, 1.032, 14.732], [-0.73, 2.638, 14.731], [-5.144, -0.584, 14.662], [-7.338, 2.089, 14.651], [-2.948, 3.217, 16.151], [-0.726, 0.451, 16.176], [-5.158, 1.602, 16.12], [-7.331, -0.098, 16.084], [-2.948, 1.045, 17.584], [-0.729, 2.617, 17.588], [-5.136, -0.56, 17.564], [-7.344, 2.07, 17.545]]}, "structure_relaxed_in_r2scan": {"lattice_angstrom": [[0.0, 4.361, 0.0], [-8.812, -2.18, 0.0], [-4.04, -1.72, 32.337]], "species": ["Pd", "Pd", "Pd", "Pd", "Zn", "Zn", "Zn", "Zn", "Pd", "Pd", "Pd", "Pd", "C", "C", "C", "C", "C", "C", "C", "C", "C", "C", "C", "C", "C", "C", "C", "C", "C", "C", "C", "C", "C", "C", "C", "C", "C", "C", "C", "C", "C", "C", "C", "C", "C", "C", "C", "C", "C", "C", "C", "C", "C", "C", "C", "C", "C", "C", "C", "C", "C", "C", "C", "C", "C", "C", "C", "C", "C", "C", "C", "C", "C", "C", "C", "C", "C", "C", "C", "C", "C", "C", "C", "C", "C", "C", "C", "C", "C", "C", "C", "C", "C", "C", "C", "C", "C", "C", "C", "C", "C", "C", "C", "C", "C", "C", "C", "C", "C", "C", "C", "C", "C", "C", "C", "C", "C", "C", "C", "C", "C", "C", "C", "C", "C", "C", "C", "C", "C", "C", "C", "C", "C", "C", "C", "C", "C", "C", "Pd", "Pd", "Pd", "Pd", "Zn", "Zn", "Zn", "Zn", "Pd", "Pd", "Pd", "Pd", "Zn", "Zn", "Zn", "Zn", "Pd", "Pd", "Pd", "Pd", "Zn", "Zn", "Zn", "Zn"], "cartesian_positions_angstrom": [[-7.703, -1.604, -13.307], [-3.265, 1.636, -13.309], [-5.475, -0.041, -13.266], [-1.122, 3.363, -13.246], [-3.318, -0.582, -11.807], [-7.71, 0.597, -11.803], [-5.462, 2.084, -11.782], [-1.07, 1.257, -11.776], [-7.668, -1.582, -10.55], [-3.264, 1.541, -10.451], [-5.512, -0.131, -10.375], [-1.174, 3.574, -10.241], [-3.765, 0.754, -8.493], [-7.551, -1.458, -8.487], [-6.274, 0.698, -8.48], [-5.046, 2.947, -8.466], [-2.492, 2.895, -8.459], [-0.039, 2.914, -8.444], [-1.257, 0.67, -8.406], [-7.555, 1.439, -8.068], [-3.766, -0.718, -8.059], [-5.036, 1.47, -8.051], [-0.007, 1.442, -8.057], [-2.504, 1.442, -8.0], [-6.299, -0.729, -7.956], [-1.262, 3.618, -7.888], [-5.034, 1.471, -6.44], [-7.547, 1.433, -6.44], [-3.776, -0.716, -6.436], [-6.294, -0.735, -6.411], [-0.004, 1.45, -6.429], [-2.508, 1.452, -6.411], [-1.261, 3.629, -6.361], [-3.774, 2.188, -5.93], [-5.038, 0.011, -5.926], [-7.553, -0.012, -5.919], [-6.296, 2.173, -5.92], [-8.8, 2.176, -5.915], [-2.522, 0.002, -5.899], [-1.254, 2.171, -5.894], [-5.035, 0.006, -4.372], [-3.778, 2.188, -4.371], [-7.559, -0.005, -4.369], [-6.295, 2.173, -4.37], [-8.808, -2.183, -4.366], [-2.526, 0.0, -4.358], [-1.256, 2.174, -4.355], [-5.039, 2.91, -3.862], [-2.517, 2.906, -3.853], [-3.78, 0.734, -3.856], [-8.81, 0.724, -3.852], [-1.259, 0.722, -3.852], [-6.299, 0.723, -3.858], [-7.552, -1.459, -3.856], [-5.036, 2.907, -2.313], [-2.518, 2.907, -2.313], [-3.777, 0.727, -2.313], [-8.812, 0.727, -2.313], [-1.259, 0.727, -2.313], [-6.294, 0.727, -2.313], [-7.553, -1.454, -2.313], [-3.777, -0.727, -1.799], [-1.259, 3.634, -1.799], [-2.518, 1.454, -1.799], [-7.553, 1.454, -1.799], [0.0, 1.454, -1.799], [-5.036, 1.454, -1.799], [-6.294, -0.727, -1.799], [-3.777, -0.727, -0.257], [-1.259, 3.634, -0.257], [-2.518, 1.454, -0.257], [-7.553, 1.454, -0.257], [0.0, 1.454, -0.257], [-5.036, 1.454, -0.257], [-6.294, -0.727, -0.257], [-2.518, 0.0, 0.257], [0.0, 4.361, 0.257], [-1.259, 2.18, 0.257], [-6.294, 2.18, 0.257], [-7.553, 0.0, 0.257], [-3.777, 2.18, 0.257], [-5.036, 0.0, 0.257], [-2.518, 0.0, 1.799], [0.0, 4.361, 1.799], [-1.259, 2.18, 1.799], [-6.294, 2.18, 1.799], [-7.553, 0.0, 1.799], [-3.777, 2.18, 1.799], [-5.036, 0.0, 1.799], [-1.259, 0.727, 2.313], [-7.553, -1.454, 2.313], [-8.812, 0.727, 2.313], [-5.036, 2.907, 2.313], [-6.294, 0.727, 2.313], [-2.518, 2.907, 2.313], [-3.777, 0.727, 2.313], [-1.262, 0.727, 3.857], [-7.552, -1.451, 3.851], [-8.81, 0.727, 3.856], [-5.035, 2.904, 3.855], [-6.295, 0.728, 3.851], [-2.519, 2.91, 3.86], [-3.776, 0.727, 3.859], [-7.553, 1.46, 4.362], [-6.289, -0.727, 4.362], [-3.778, -0.725, 4.372], [-5.038, 1.449, 4.373], [-0.005, 1.451, 4.366], [-2.515, 1.456, 4.372], [-1.259, 3.634, 4.374], [-7.55, 1.46, 5.9], [-6.294, -0.727, 5.904], [-0.005, 1.45, 5.912], [-5.04, 1.449, 5.926], [-3.771, -0.731, 5.923], [-2.512, 1.457, 5.924], [-1.258, 3.639, 5.936], [-7.554, 0.005, 6.372], [-6.302, 2.186, 6.422], [-3.771, 2.175, 6.416], [-5.034, -0.016, 6.428], [-8.804, 2.175, 6.429], [-1.254, 2.187, 6.446], [-2.523, 0.011, 6.443], [-7.548, 0.008, 7.898], [-3.775, 2.178, 7.965], [-6.302, 2.184, 8.025], [-8.797, -2.179, 8.036], [-5.047, -0.015, 8.056], [-2.527, 0.01, 8.056], [-1.25, 2.178, 8.072], [-7.55, -1.405, 8.433], [-8.773, 0.714, 8.44], [-6.316, 0.722, 8.457], [-5.029, 2.868, 8.465], [-3.811, 0.746, 8.461], [-2.528, 2.913, 8.497], [-1.246, 0.713, 8.516], [-7.493, -0.029, 10.26], [-4.984, 1.608, 10.309], [-2.856, 3.155, 10.548], [-0.809, 0.494, 10.555], [-7.288, 2.135, 11.703], [-5.181, -0.591, 11.719], [-0.71, 2.651, 11.873], [-2.947, 1.007, 11.874], [-7.336, -0.053, 13.239], [-5.137, 1.572, 13.247], [-2.949, 3.222, 13.332], [-0.688, 0.444, 13.337], [-2.926, 1.036, 14.734], [-0.717, 2.636, 14.74], [-5.142, -0.598, 14.699], [-7.317, 2.116, 14.695], [-2.927, 3.216, 16.185], [-0.714, 0.456, 16.198], [-5.134, 1.59, 16.162], [-7.324, -0.071, 16.147], [-2.932, 1.038, 17.632], [-0.71, 2.618, 17.636], [-5.127, -0.571, 17.623], [-7.329, 2.106, 17.609]]}}], "notes_on_the_results": {"notes": ["the search could add or remove atoms at the chemical potentials given, as if from a reservoir, and the interface energy includes what that gained; had the two crystals been their only source, with pure elements left over, the same cells would give 5.12 J/m², or less if those elements reacted in turn"]}, "run_times": ["structure search with the learned potential PET-MAD, 3 runs (117 to 162 atoms): 602 to 1,060 s each on 16 vCPUs (AMD EPYC).", "r²SCAN relaxation in our DFT code, 3 runs (117 to 162 atoms): 112 to 356 s each on 16 vCPUs (AMD EPYC, Intel Xeon).", "r²SCAN single point in our DFT code (117 atoms): 134 s on 16 vCPUs (AMD EPYC).", "r²SCAN single point in our DFT code, 2 runs (162 atoms): 112 to 160 s each on 16 vCPUs (AMD EPYC)."]}